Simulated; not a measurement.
{"formula": "LaCeRu2Sn2", "space_group": "Cm", "property": "electric field gradients and quadrupole couplings", "method": {"name": "r²SCAN", "program": "dft", "known_error": "In our tests on 74 crystals, 83 quadrupole couplings of various elements lay typically 10% from the measured ones, and within 25% four times in five, though small ones can be far off."}, "notes": ["The gradients are for atoms at rest. Vzz is the tensor's principal value of largest size. A coupling is the size of eQVzz/h, for the isotope's tabulated quadrupole moment Q (Stone, IAEA, INDC(NDS)-0833, 2021). A site's number counts its element's sites in the structure's order.", "Spin–orbit coupling is left out, which can move the gradients at and beside Ce and Sn. In our tests it moved some heavy elements' by next to nothing, and Bi's in Bi₂Se₃ by over half.", "The remaining notes are on the crystal's structure and ground state.", "r²SCAN leaves the 4f electron of trivalent Ce at the Fermi level, which can make an insulator a metal. A partly filled 4f shell has several states in r²SCAN, and a calculation can end in one that is up to 0.1 eV per atom above the lowest."], "values": {"sites": {"La": {"Vzz_1e21_V_per_m2": 9.26, "asymmetry": 0.31, "Vzz_axis": "towards a neighbouring Ru", "isotope": "139La", "quadrupole_coupling_size_MHz": 46.1, "highest_NQR_line_MHz": 9.79}, "Ce": {"Vzz_1e21_V_per_m2": null}, "Ru1": {"Vzz_1e21_V_per_m2": 22.8, "asymmetry": 0.33, "isotope": "101Ru", "quadrupole_coupling_size_MHz": 254, "highest_NQR_line_MHz": 74.5}, "Ru2": {"Vzz_1e21_V_per_m2": 16.1, "asymmetry": 0.4, "isotope": "101Ru", "quadrupole_coupling_size_MHz": 179, "highest_NQR_line_MHz": 52.2}, "Sn1": {"Vzz_1e21_V_per_m2": -20.3, "asymmetry": 0.38}, "Sn2": {"Vzz_1e21_V_per_m2": 17.7, "asymmetry": 0.58}}}, "structure": {"cell": {"a": 11.912, "b": 4.802, "c": 5.104, "beta": 104.23}, "sites": [["La", "2a", 0, 0, 0], ["Ce", "2a", 0.2687, 0, 0.6677], ["Ru", "2a", 0.3123, 0, 0.1185], ["Ru", "2a", 0.9328, 0, 0.4555], ["Sn", "2a", 0.5369, 0, 0.5142], ["Sn", "2a", 0.7121, 0, 0.1551]], "relaxed_in": "r²SCAN", "starting_structure": "a calculated one from the Materials Project"}, "ground_state": {"method": "r²SCAN", "program": "dft", "energy_above_hull_meV_per_atom": 0, "magnetic_order": "none"}, "notes_on_the_results": {"notes": ["In 10²¹ V/m², Vzz comes out as +17.4 (asymmetry 0.19) at Ce. That isn't given as a value, since the f shell may be partly filled, and this calculation can't be relied on for which of its orbitals are filled.", "At Ru1, Ru2, Sn1 and Sn2, a coarser mesh of k-points may change the gradient by up to a quarter, or by 0.04 × 10²¹ V/m² where it is small."]}, "run_times": {"this_property": ["r²SCAN single point with electric field gradients, 2 runs (6 atoms): 89 s (1,620 k-points) and 9.0 min (3,024 k-points) on 16 vCPUs (Intel Xeon)."]}}